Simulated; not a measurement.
{"property": "formation energy and charge levels of a defect in a 2D semiconductor or insulator", "host": "monolayer SnS₂ (1T)", "formula": "SnS2", "defect": "Al on a site of Sn", "symbol": "Al_Sn", "series": ["Atoms on a site of Sn, in monolayer SnS₂, with what is put in changing", "Monolayers with Al on the site of a cation, with the host changing"], "method": "Plane-wave PAW DFT in our DFT code, on a free-standing monolayer that repeats only in its plane, with no symmetry and no vibrations. r²SCAN+rVV10 made 82 rough relaxations in a cell of 36 sites at one k-point, from different sites, remade bonds, random moves and net spins, and from the lowest neutral shapes among 120 relaxations in the learned potential PET-MAD and in another. r²SCAN+rVV10 relaxed the lowest few at each charge in the main cell of 108 sites at Γ, and HSE06, which has no dispersion here, relaxed the lowest few of those, and each charge's shape at the next. r²SCAN+rVV10 also tried HSE06's lowest. rev-vdW-DF2 relaxed only r²SCAN+rVV10's lowest, or failing that HSE06's. Each of these three functionals has its own lattice, which is held. Forces were brought under 0.025 eV/Å. The charges from −2 to +2 were tried. The screened hybrid is a single point on HSE06's structure. It is r²SCAN with a share of exact exchange that follows the sheet's calculated screening, from 13% at short range to 100% at long range. Spin–orbit coupling is only in the values that name it, which are single points with any moment along the normal. Each listed charge's lowest state in the main cell was tested by our DFT code's search for lower electronic states. A charged cell is corrected to a lone defect by our own form of the dielectric-slab correction (after Komsa and others, Phys. Rev. X 4, 031044), with r²SCAN+rVV10's static polarisabilities and the far atoms' potentials.", "lab_check_and_known_error": "This kind missed its lab check for levels, sites and ionisation energies, and passed it for the type of doping. The levels were measured by tunnelling in Mo and W dichalcogenides on substrates, while these sheets are free, and are themselves uncertain by 0.1 to 0.35 eV. With spin–orbit shifts added, HSE06's one-electron levels missed 21 measured depths by 0.30 eV on average (14% of the gap, against a mark of 10%), mostly by being shallower, and ordered 87% of clearly different pairs rightly. Its charge transition levels missed 12 by 0.29 eV (15%), the screened hybrid's by 0.27 (14%), and both ordered only 55% rightly. HSE06 had the measured type of doping in 24 of 26 cases, and the site, shape or spin in 10 of 14, some of them measured on thicker crystals, and two hosts' ionisation energies missed by 3% on average. Before doubtful measurements were set aside those were 25 of 29, 10 of 15 and, for three hosts, 6%. No formation energy was checked against a measurement. In r²SCAN+rVV10, and mostly in Mo and W dichalcogenides, a cell about twice as large moved formation energies and levels by 0.02 eV on average (under 1% of the mean energy or gap), though a shallow carrier's can move by 0.2. In that functional VASP repeated 49 formation energies to 0.02 eV on average (0.7% of their mean size), and 99 levels to under 0.01 eV (0.3% of the gap). In 59 cases from across this kind, a search with three times the starts found an HSE06 state that was over 0.1 eV lower (4% of a typical gap) at 10 of 195 charges, by up to 0.85 eV, though at none in a Mo or W dichalcogenide.", "definitions": "A defect counts as named while its guests stay near their sites and no other atom leaves its own by most of a bond. Other defects of the same atoms, such as swaps, weren't searched in full. Charge transition levels are thermodynamic, between the lowest shapes and spins found at each charge, and include the weakly screened energy of charging a sheet in vacuum. Of the band gaps, only the screened hybrid's and G₀W₀'s have that energy too, so a level just beyond another method's edge (a negative depth) can be inside a free sheet's gap. The screened hybrid's depths can be a few tenths of an eV too large, as its gap is mostly wider than G₀W₀'s and lacks spin–orbit coupling. A substrate or a dielectric would narrow the gap, and make donors and acceptors shallower. A carrier spreads over the cell if its mean weight on the outer half of the atoms is over 60% of that on all. A charge that is only such a carrier isn't counted, and a method that doesn't hold a charge has no value for its levels. A defect that is positive at mid-gap acts as a donor, and one that is negative as an acceptor, while a neutral one may still be a deep trap. There two charges are given where a level lies within 0.1 eV, and a neutral defect's spread carrier counts as given up. The screening length is 2π times the in-plane polarisability. One-electron levels are Kohn–Sham eigenvalues above that method's valence band, aligned by the far atoms with no charge correction. They're among the ten bands on either side of the last filled one, less those that spread over the cell. Without spin or spin–orbit coupling each holds two electrons. HSE06's solid reservoirs have r²SCAN+rVV10's cells, which are scaled to its own minimum unless they hold layers, chains or molecules. In a limit that is rich in one of the host's elements, the monolayer sets the other's, and no further compound is considered. A method in which the monolayer is unstable against its elements has no such limits. Heights count from the bent sheet, and nearest atoms are in Å from the defect's middle, with z along the normal. Moments are Hirshfeld's. A small v is a vacancy.", "notes": ["Al_Sn(0) ended with another shape in rev-vdW-DF2 than it started with.", "At the charge -2, r²SCAN+rVV10 didn't hold a further electron at the defect.", "In HSE06 and the screened hybrid the charge +2 isn't listed as stable, since it's the lowest only at Fermi levels where the perfect sheet itself traps carriers, or within 0.05 eV of those."], "host_values": {"lattice_constants_Å": {"HSE06": [3.66], "r²SCAN+rVV10": [3.655], "rev-vdW-DF2": [3.683]}, "bonds_in_HSE06_Å": {"Sn–S": [2.56]}, "band_gap_eV": {"HSE06": 2.52, "screened hybrid": 3.58, "r²SCAN+rVV10": 1.95, "rev-vdW-DF2": 1.48, "r²SCAN+rVV10 with spin–orbit coupling": 1.96, "G₀W₀ from r²SCAN, on HSE06's structure": 3.38}, "valence_band_from_the_vacuum_eV": {"HSE06": -7.44, "screened hybrid": -8.03, "r²SCAN+rVV10": -7.11, "rev-vdW-DF2": -6.95, "r²SCAN+rVV10 with spin–orbit coupling": -7.11}, "static_screening_length_in_r²SCAN+rVV10_Å": 46.2, "carriers_trapped_by_the_perfect_sheet": {"about": "In the same cells and methods, the sheet with no defect was searched for a pair of holes or of electrons that traps itself, from joined atoms and broken bonds, and in HSE06 for a single carrier, from a few distortions. A positive depth means that they are lower trapped than in the band, and a negative one that the state is metastable. No barrier to trapping was calculated, and none of this was checked against a measurement.", "states": [{"carriers": "two holes", "structure_in_HSE06": "Of the host's atoms, these have drawn together: S–S from 3.66 to 2.11 Å. Of the host's atoms, these have drawn apart: S–Sn from 2.56 to 3.73 Å and S–Sn from 2.56 to 3.74 Å. The sheet bends by 0.2 Å across the cell.", "transition": "(+2/0)", "above_the_valence_band_eV": {"HSE06": 0.08, "screened hybrid": 0.51, "r²SCAN+rVV10": -0.37}}]}, "formation_energy_eV_per_formula_unit": {"HSE06": -1.36, "r²SCAN+rVV10": -1.38, "rev-vdW-DF2": -1.11}}, "formation_energy_when_neutral_eV": {"caution": "Some of these results are doubtful; see the notes after them.", "from fcc Al and α-Sn": {"HSE06": -0.27, "r²SCAN+rVV10": -0.17, "rev-vdW-DF2": -0.36}, "on the two limits": "They are lower bounds, since a guest's own compounds with the host's elements may form first, which can raise them by several eV.", "Sn-rich, with Al from fcc Al": {"HSE06": -0.27, "r²SCAN+rVV10": -0.17, "rev-vdW-DF2": -0.36}, "S-rich, with Al from fcc Al": {"HSE06": -1.62, "r²SCAN+rVV10": -1.55, "rev-vdW-DF2": -1.47}, "notes_on_the_results": {"caution": ["In rev-vdW-DF2 a carrier spreads over the cell, unlike in HSE06."]}}, "charge_with_the_Fermi_level_at_mid_gap": {"HSE06": "-1", "screened hybrid": "-1", "r²SCAN+rVV10": "-1", "rev-vdW-DF2": "-1"}, "charges_stable_within_the_gap": {"HSE06": [1, -1], "screened hybrid": [1, -1]}, "charge_transition_levels": [{"transition": "(+2/+1)", "from_the_vacuum_eV": {"HSE06": -7.43, "screened hybrid": -7.47, "r²SCAN+rVV10": -7.4, "rev-vdW-DF2": -7.34, "r²SCAN+rVV10 with spin–orbit coupling": -7.4}, "above_the_valence_band_eV": {"HSE06": 0.01, "screened hybrid": 0.55, "r²SCAN+rVV10": -0.29, "rev-vdW-DF2": -0.4, "r²SCAN+rVV10 with spin–orbit coupling": -0.29}, "below_the_conduction_band_eV": {"HSE06": 2.51, "screened hybrid": 3.03, "r²SCAN+rVV10": 2.24, "rev-vdW-DF2": 1.88, "r²SCAN+rVV10 with spin–orbit coupling": 2.24}, "notes_on_the_results": {"caution": ["In HSE06 and the screened hybrid the perfect sheet's own level for trapped holes is deeper than this one or within 0.2 eV of it, so in this step the defect holds them little better, if at all."]}}, {"transition": "(+1/0)", "caution": "Some of these results are doubtful; see the notes after them.", "from_the_vacuum_eV": {"HSE06": -6.11, "screened hybrid": -6.32, "r²SCAN+rVV10": -6.34, "rev-vdW-DF2": -6.28, "r²SCAN+rVV10 with spin–orbit coupling": -6.34}, "above_the_valence_band_eV": {"HSE06": 1.33, "screened hybrid": 1.71, "r²SCAN+rVV10": 0.77, "rev-vdW-DF2": 0.67, "r²SCAN+rVV10 with spin–orbit coupling": 0.77}, "below_the_conduction_band_eV": {"HSE06": 1.19, "screened hybrid": 1.88, "r²SCAN+rVV10": 1.18, "rev-vdW-DF2": 0.82, "r²SCAN+rVV10 with spin–orbit coupling": 1.18}, "notes_on_the_results": {"caution": ["In rev-vdW-DF2 a carrier spreads over the cell, unlike in HSE06. In HSE06 the charge 0 is never the lowest (negative U)."]}}, {"transition": "(0/-1)", "caution": "Some of these results are doubtful; see the notes after them.", "from_the_vacuum_eV": {"HSE06": -6.68, "screened hybrid": -6.75, "r²SCAN+rVV10": -6.67, "rev-vdW-DF2": -6.55, "r²SCAN+rVV10 with spin–orbit coupling": -6.67}, "above_the_valence_band_eV": {"HSE06": 0.76, "screened hybrid": 1.28, "r²SCAN+rVV10": 0.45, "rev-vdW-DF2": 0.39, "r²SCAN+rVV10 with spin–orbit coupling": 0.44}, "below_the_conduction_band_eV": {"HSE06": 1.76, "screened hybrid": 2.31, "r²SCAN+rVV10": 1.51, "rev-vdW-DF2": 1.09, "r²SCAN+rVV10 with spin–orbit coupling": 1.51}, "notes_on_the_results": {"caution": ["In rev-vdW-DF2 a carrier spreads over the cell, unlike in HSE06. In HSE06 the charge 0 is never the lowest (negative U)."]}}, {"transition": "(+1/-1)", "from_the_vacuum_eV": {"HSE06": -6.4, "screened hybrid": -6.53, "r²SCAN+rVV10": -6.5, "rev-vdW-DF2": -6.42, "r²SCAN+rVV10 with spin–orbit coupling": -6.5}, "above_the_valence_band_eV": {"HSE06": 1.05, "screened hybrid": 1.49, "r²SCAN+rVV10": 0.61, "rev-vdW-DF2": 0.53, "r²SCAN+rVV10 with spin–orbit coupling": 0.61}, "below_the_conduction_band_eV": {"HSE06": 1.48, "screened hybrid": 2.09, "r²SCAN+rVV10": 1.34, "rev-vdW-DF2": 0.95, "r²SCAN+rVV10 with spin–orbit coupling": 1.35}}], "agreement_of_the_methods": "HSE06, r²SCAN+rVV10 and rev-vdW-DF2 agree on the sign of the formation energy from the elements, and span 0.19 eV, or 53% of the largest. HSE06, screened hybrid, r²SCAN+rVV10 and rev-vdW-DF2 agree on its charge at mid-gap. From the vacuum, the 4 functionals' (+2/+1) levels span 0.13 eV, or 5% of HSE06's gap. From the vacuum, the 4 functionals' (+1/0) levels span 0.23 eV, or 9% of HSE06's gap. From the vacuum, the 4 functionals' (0/-1) levels span 0.20 eV, or 8% of HSE06's gap. From the vacuum, the 4 functionals' (+1/-1) levels span 0.13 eV, or 5% of HSE06's gap.", "states": [{"charge": 2, "method": "HSE06", "net_spin_μB": 1, "structure": "One S lies 1.57 Å along the normal and 0.33 Å sideways from a site of Sn, with 1 S at 2.05 Å and 1 Al at 2.28 Å. From it, that site's other neighbours are 4 S at 2.70, 3.62, 3.70 and 3.78 Å. One Al lies 0.70 Å along the normal and 0.05 Å sideways from a site of Sn, with 4 S at 2.24 (×2), 2.26 and 2.28 Å. A site of S is empty, and around it Sn–Sn is 4.10 Å, against 3.66 Å in the perfect sheet. Those two sites are 2.56 Å apart. The sheet bends by 0.2 Å across the cell.", "largest_moments_μB": ["S 0.47", "S 0.28", "S 0.05"], "Bader_charges_e": ["S -0.50", "Al +2.33"], "one_electron_levels_in_the_gap_eV": {"HSE06": ["0.39: up, filled, 92% on S, 7% on Sn", "1.83: down, empty, 85% on S, 14% on Sn"], "r²SCAN+rVV10 with spin–orbit coupling": ["0.38: filled", "1.24: empty", "1.81: empty"]}, "charge_correction_eV": 2.4, "nearest_atoms": ["S 0.47 0.50 1.55", "Al 0.67 0.30 -0.71", "S 0.60 2.54 1.64", "S 2.53 1.31 -1.41", "S 0.71 -1.83 -1.41", "S -1.14 1.36 -1.57", "S 2.75 -0.94 1.68", "Sn -1.11 -3.15 -0.27", "Sn -3.17 0.40 -0.36", "S -2.89 -3.90 1.33", "S -4.70 -0.74 1.28", "S -2.86 -1.81 -1.50", "S 0.61 -3.92 1.39", "S -2.97 2.29 1.28", "Sn 4.38 0.23 0.11", "Sn 2.56 3.45 0.00", "Sn 2.58 -2.93 0.10", "Sn -1.19 3.50 -0.09"], "next_states_found": [{"higher_by_eV": {"HSE06": 0.41}, "net_spin_μB": 1, "structure": "One S lies 0.64 Å outwards and 0.87 Å sideways from a site of S, with 1 S at 1.99 Å and 1 Al at 2.43 Å. From it, that site's other neighbours are 2 Sn at 3.38 and 3.85 Å. One Al lies 0.18 Å along the normal and 0.15 Å sideways from a site of Sn, with 6 S at 2.38 (×3), 2.44 (×2) and 2.49 Å. Those two sites are 2.56 Å apart. Of the host's atoms, these have drawn apart: S–Sn from 2.56 to 3.34 Å and S–Sn from 2.56 to 3.79 Å."}]}, {"charge": 1, "method": "HSE06", "net_spin_μB": 0, "structure": "One Al lies 0.09 Å along the normal and 0.05 Å sideways from a site of Sn, with 6 S at 2.38 (×2), 2.44 (×3) and 2.47 Å. Of the host's atoms, these have drawn together: S–S from 3.66 to 2.09 Å. Of the host's atoms, these have drawn apart: S–Sn from 2.56 to 3.65 Å and S–Sn from 2.56 to 3.66 Å.", "Bader_charges_e": ["Al +2.35"], "one_electron_levels_in_the_gap_eV": {"HSE06": ["0.11: filled, 92% on S, 8% on Sn"], "r²SCAN+rVV10 with spin–orbit coupling": ["0.09 (×2): filled"]}, "charge_correction_eV": 0.58, "nearest_atoms": ["Al 0.00 0.00 -0.13", "S -1.60 -0.28 1.69", "S -0.56 1.54 1.69", "S 1.66 1.07 -1.45", "S -0.09 -1.97 -1.46", "S 1.71 -0.98 1.31", "S -1.84 1.06 -1.40", "Sn 1.78 -3.10 -0.06", "Sn 3.58 0.01 -0.06", "Sn -1.98 3.12 0.06", "Sn -3.69 0.16 0.06", "Sn 1.97 3.26 -0.30", "Sn -1.84 -3.34 -0.31"], "next_states_found": [{"higher_by_eV": {"HSE06": 0.08}, "net_spin_μB": 0, "structure": "One S lies 0.60 Å beyond the sheet's outer plane of atoms, bridging two atoms, with 1 S at 2.03 Å and 1 Al at 2.29 Å. One Al lies 0.25 Å sideways from a site of Sn, with 5 S at 2.29 (×2), 2.32, 2.45 and 2.51 Å. From it, that site's other neighbours are 1 S at 3.22 Å. A site of S is empty, and around it Sn–Sn is 4.11 Å, against 3.66 Å in the perfect sheet. Those two sites are 2.56 Å apart. The sheet bends by 0.2 Å across the cell."}, {"higher_by_eV": {"HSE06": 1.51}, "net_spin_μB": 2, "structure": "One Al lies 0.17 Å sideways from a site of Sn, with 6 S at 2.37 (×2), 2.45 (×2) and 2.48 (×2) Å. Around a taken site of Sn, S–S has closed from 3.59 to 3.05 Å. The sheet bends by 0.2 Å across the cell."}]}, {"charge": 0, "method": "HSE06", "net_spin_μB": 1, "structure": "One Al lies 0.22 Å sideways from a site of Sn, with 6 S at 2.37 (×2) and 2.48 (×4) Å. Around a taken site of Sn, S–S has closed from 3.59 to 3.05 Å.", "largest_moments_μB": ["S 0.46", "S 0.46"], "Bader_charges_e": ["Al +2.35"], "one_electron_levels_in_the_gap_eV": {"HSE06": ["1.28: down, empty, 93% on S"], "r²SCAN+rVV10 with spin–orbit coupling": ["0.50: empty"]}, "nearest_atoms": ["Al 0.00 0.00 0.00", "S 1.96 0.89 -1.23", "S 1.96 -0.89 1.23", "S -1.59 -1.03 1.42", "S -1.59 1.03 -1.42", "S 0.15 2.00 1.45", "S 0.15 -2.00 -1.45", "Sn -3.43 0.00 0.00", "Sn -1.61 3.12 0.02", "Sn -1.61 -3.13 -0.03", "Sn 2.00 3.12 0.15", "Sn 2.00 -3.12 -0.15", "Sn 4.02 0.00 0.00"], "next_states_found": [{"higher_by_eV": {"HSE06": 0.78}, "net_spin_μB": 1, "structure": "One Al lies 0.10 Å along the normal and 0.07 Å sideways from a site of Sn, with 6 S at 2.36 (×2), 2.45 (×2), 2.46 and 2.48 Å. Of the host's atoms, these have drawn together: S–S from 3.66 to 2.09 Å. Of the host's atoms, these have drawn apart: S–Sn from 2.56 to 3.61 Å and S–Sn from 2.56 to 3.62 Å."}]}, {"charge": -1, "method": "HSE06", "net_spin_μB": 0, "structure": "One Al lies on a site of Sn, with 6 S at 2.47 Å.", "Bader_charges_e": ["Al +2.34"], "one_electron_levels_in_the_gap_eV": {"HSE06": ["0.07: filled, 92% on S, 8% on Sn"], "r²SCAN+rVV10 with spin–orbit coupling": ["0.08 (×2): filled"]}, "charge_correction_eV": 0.61, "nearest_atoms": ["Al 0.00 0.00 0.00", "S 1.75 1.01 -1.41", "S 0.00 -2.02 -1.41", "S -1.75 1.01 -1.41", "S -1.75 -1.01 1.42", "S 0.00 2.02 1.42", "S 1.75 -1.01 1.42", "Sn 1.79 3.10 0.00", "Sn -1.79 3.10 0.00", "Sn 1.79 -3.10 0.00", "Sn 3.58 0.00 0.00", "Sn -1.79 -3.10 0.00", "Sn -3.58 0.00 0.00"]}], "lowest_neutral_shapes_of_the_search": [{"method": "r²SCAN+rVV10, roughly, in the small cell", "above_the_lowest_eV": 0.0, "net_spin_μB": 1, "structure": "One Al lies 0.20 Å sideways from a site of Sn, with 6 S at 2.38 (×2) and 2.48 (×4) Å. Around a taken site of Sn, S–S has closed from 3.61 to 3.12 Å."}, {"method": "r²SCAN+rVV10, roughly, in the small cell", "above_the_lowest_eV": 0.04, "net_spin_μB": 1, "structure": "One Al lies on a site of Sn, with 6 S at 2.46 (×4) and 2.50 (×2) Å."}, {"method": "r²SCAN+rVV10, roughly, in the small cell", "above_the_lowest_eV": 0.1, "net_spin_μB": 1, "structure": "One Al lies 0.23 Å along the normal and 0.25 Å sideways from a site of Sn, with 5 S at 2.32, 2.42 (×2) and 2.43 (×2) Å. From it, that site's other neighbours are 1 S at 3.16 Å."}, {"method": "r²SCAN+rVV10, roughly, in the small cell", "above_the_lowest_eV": 0.99, "net_spin_μB": 1, "structure": "One S lies 0.40 Å beyond the sheet's outer plane of atoms, bridging two atoms, with 1 S at 2.07 Å and 1 Al at 2.32 Å. One Al lies 0.18 Å along the normal and 0.14 Å sideways from a site of Sn, with 5 S at 2.31 (×2), 2.33, 2.42 and 2.50 Å. From it, that site's other neighbours are 1 S at 3.10 Å. A site of S is empty, and around it Sn–Sn is 3.88 Å, against 3.66 Å in the perfect sheet. Those two sites are 2.58 Å apart."}], "run_times": ["r²SCAN+rVV10 single point in our DFT code (36 atoms): 12 s on 4 vCPUs (AMD EPYC).", "r²SCAN+rVV10 rough relaxations of the search, up to eight in turn, in our DFT code, 17 runs (36 atoms): 48 to 939 s each on 4 vCPUs (AMD EPYC, Intel Xeon).", "relaxations with a learned potential, and not DFT (36 atoms): 6 s on one shared H100.", "relaxations with the learned potential PET-MAD, and not DFT (36 atoms): 82 s on 16 vCPUs (AMD EPYC).", "r²SCAN+rVV10 single point in our DFT code, 6 runs (108 atoms): 27 to 84 s each on 16 vCPUs (AMD EPYC, Intel Xeon).", "r²SCAN+rVV10 relaxation in our DFT code, 9 runs (108 atoms): 67 to 298 s each on 16 vCPUs (AMD EPYC, Intel Xeon).", "HSE06 single point in our DFT code (108 atoms): 14 s on one H100.", "HSE06 relaxation in our DFT code, 3 runs (108 atoms): 304 to 956 s each on 16 vCPUs (AMD EPYC).", "HSE06 relaxation in our DFT code, 9 runs (108 atoms): 13 to 30 s each on one H200.", "HSE06 search for a lower electronic state in our DFT code (108 atoms): 1,038 s on 32 vCPUs (Intel Xeon).", "r²SCAN+rVV10 search for a lower electronic state in our DFT code, 5 runs (108 atoms): 98 to 327 s each on 16 vCPUs (AMD EPYC, Intel Xeon).", "screened hybrid single point in our DFT code (108 atoms): 26 s on one H200.", "screened hybrid single point with a search for a lower electronic state in our DFT code (108 atoms): 1,230 s on 32 vCPUs (AMD EPYC).", "rev-vdW-DF2 single point in our DFT code (108 atoms): 23 s on 16 vCPUs (AMD EPYC).", "rev-vdW-DF2 relaxation with a search for a lower electronic state in our DFT code, 4 runs (108 atoms): 61 to 213 s each on 16 vCPUs (AMD EPYC).", "r²SCAN+rVV10 spin–orbit single point in our DFT code (108 atoms): 13 s on one H200.", "r²SCAN+rVV10 spin–orbit single point with a search for a lower electronic state in our DFT code (108 atoms): 700 s on 32 vCPUs (Intel Xeon).", "HSE06 search for a lower electronic state in our DFT code, 3 runs (108 atoms): 24 to 30 s each on one H200.", "HSE06 search for a lower electronic state in our DFT code (108 atoms): 667 s on 16 vCPUs (AMD EPYC).", "screened hybrid single point with a search for a lower electronic state in our DFT code, 2 runs (108 atoms): 31 to 70 s each on one H200.", "r²SCAN+rVV10 spin–orbit single point with a search for a lower electronic state in our DFT code, 3 runs (108 atoms): 13 to 21 s each on one H200.", "screened hybrid single point with a search for a lower electronic state in our DFT code (108 atoms): 35 s on one H100."]}